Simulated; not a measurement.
{"formula": "Mg4Pt2InSi", "space_group": "P-6m2", "property": "orbital make-up of the electronic states", "method": {"name": "r²SCAN, with Löwdin's projections of the states", "program": "our DFT code", "known_error": "In our tests on 61 crystals, our DFT code and VASP agreed within 0.05 eV on a centre and 1 point on a share nine times in ten, but another choice of orbitals often changes a share by 10 to 60% of itself, and typically moves a centre by 0.1 eV, or by 0.3 for an early metal's d and 0.7 for a metal's p."}, "notes": ["Our DFT code projects the states on free atoms' orbitals, made orthogonal by Löwdin's method, and our own script averages over energy, so counts and shares are approximate.", "A shell's centre is the mean energy of the middle 80% of its filled states, over all its element's atoms, and its marks are the means around their 10% and 90% points. Its count includes its share of the bonds, so a formally empty shell has one too.", "Energies are from the Fermi level, and states are counted down to −12 eV, or −17 for In 5s, In 5p and Si 3p. A shell may have gaps between its marks, so its centre is a mean and needn't be a level. Weight in a distant band can pull a mark far out, and the centre too.", "Densities of states are of both spins, and are converged to about 5%, except beside narrow peaks and in dips. Those at the Fermi level are averaged over about 0.1 eV, so beside a steep edge they take in its tail.", "The rest of the states lies in shells that aren't named, such as most elements' outer s, or in no orbital, as between the atoms. Most metals' empty p shells aren't projected on, so their neighbours' counts and shares take in part of that weight.", "These states are calculated without spin–orbit coupling, which would split In 5p and Pt 5d."], "structure": {"cell": {"a": 4.455, "c": 8.518}, "sites": [["Mg", "2g", 0, 0, 0.3321], ["Mg", "2h", "1/3", "2/3", 0.1704], ["Pt", "1a", 0, 0, 0], ["Pt", "1d", "1/3", "2/3", 0.5], ["In", "1e", "2/3", "1/3", 0], ["Si", "1f", "2/3", "1/3", 0.5]], "relaxed_in": "r²SCAN", "starting_structure": "a calculated one from the Open Quantum Materials Database"}, "values": {"filled_shells": {"Pt 5d": {"electrons_per_atom": 9.2, "centre_eV": -3.97, "lower_mark_eV": -5.2, "upper_mark_eV": -2.5}, "In 5s": {"electrons_per_atom": 1.4, "centre_eV": -6.28, "lower_mark_eV": -8.7, "upper_mark_eV": -1.7}, "In 5p": {"electrons_per_atom": 3.0, "centre_eV": -3.17, "lower_mark_eV": -6.2, "upper_mark_eV": -0.6}, "Si 3p": {"electrons_per_atom": 3.6, "centre_eV": -3.52, "lower_mark_eV": -6.3, "upper_mark_eV": -0.7}}, "states_at_the_fermi_level_per_eV_per_atom": 0.16, "mean_states_per_eV_per_atom_in_ranges_from_the_fermi_level": {"−1.5 to 0 eV": 0.35, "−0.3 to 0 eV": 0.17, "0 to 0.3 eV": 0.16, "0 to 1.5 eV": 0.22}, "shares_at_the_fermi_level_percent": {"In 5p": 27, "Si 3p": 21, "Pt 5d": 17, "In 5s": 3, "the rest": 32}, "states_at_the_fermi_level_per_eV_per_atom_of_its_element": {"Pt 5d": 0.1, "In 5s": 0.043, "In 5p": 0.33, "Si 3p": 0.26}}, "ground_state": {"method": "r²SCAN", "program": "our DFT code", "energy_above_hull_meV_per_atom": 49, "magnetic_order": "none"}, "notes_on_the_results": {"notes": ["Within 1.5 eV of the Fermi level the density of states, per eV and atom and averaged over about 0.1 eV, is highest (0.50) at −0.85 eV. Within 1.5 eV of the Fermi level it is lowest (0.16) at the Fermi level."]}, "run_times": {"this_property": ["Our DFT code, r²SCAN single point with density of states (8 atoms, 324 k-points, 2,312-point k-mesh for the density of states): 40 s on 4 vCPUs (AMD EPYC)."]}}